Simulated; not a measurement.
{"formula": "Cs2Cu3MnF12", "space_group": "R-3m", "property": "relaxed structure and formation energy", "method": {"name": "r²SCAN+U (U = 3 eV on Cu and 1.7 eV on Mn)", "program": "dft", "known_error": "On oxides, oxysalts and halides of mono- and divalent Cu in our tests, each left out of the fit of its elements' energies, it missed measured formation enthalpies by 0.02 eV per atom on average. Its competing phases and elements may have used any of our builds. Put on one zero, their energies agreed within 0.13 meV per atom in nine of ten, but about one magnetic run in fifty ended in another state."}, "notes": ["A learned potential took the relaxation's first steps, and DFT finished it. No distortion of lower symmetry was looked for, except any that an order of spins or orbitals brings, so the crystal may be unstable against one.", "The hull is built from a list of measured and predicted phases of these elements, in the same method. Most of those were relaxed by a learned potential and then loosely by DFT, which in a few left the potential's cell as it was.", "The energies of the metals with a U, and of O₂, F₂ and Cl₂, each have a shift that is fitted to measured formation enthalpies.", "In our tests on fluorides of Cr and Co, the method favoured the metal's higher valence by about 0.2 eV per metal atom, which bears on the energy above the hull.", "A label such as F1 counts that element's sites, in the structure's order.", "The formation energy is relative to bcc Cs, Cu's fitted energy, Mn's fitted energy and F₂'s fitted energy.", "Our list of phases has no other structure of this formula, so none was compared.", "Its gap is called direct or indirect in the zone of the magnetic cell, which is twice as large as the crystal's primitive cell and folds its bands.", "In our tests on five chlorides and bromides, the gap in r²SCAN with a U was up to 1.5 eV too narrow. We have tested no fluoride, whose gap may be several eV too narrow.", "r²SCAN+U can choose the wrong magnetic order, or give one to a crystal that really has none.", "Where Cu is beyond divalent, the gap and the moments can be false: r²SCAN with a U gave both to LaCuO₃, whose films are paramagnetic metals (Wang et al., arXiv:2504.07369, 2025)."], "caution": "Some of these results are doubtful; see the notes after them.", "structure": {"cell": {"a": 7.042, "c": 19.518}, "sites": [["Cs", "6c", 0, 0, 0.3842], ["Cu", "9d", 0.5, 0, 0.5], ["Mn", "3a", 0, 0, 0], ["F", "18h", 0.1226, 0.8774, 0.9473], ["F", "18h", 0.1307, 0.8693, 0.1897]], "relaxed_in": "r²SCAN+U (U = 3 eV on Cu and 1.7 eV on Mn)", "before_relaxation": {"source": "a guess, made by putting other elements into another crystal's structure, and relaxing or resizing it with learned potentials", "space_group": "R-3m", "cell": {"a": 6.968, "c": 19.646}, "sites": [["Cs", "6c", 0, 0, 0.3812], ["Cu", "9d", 0.5, 0, 0.5], ["Mn", "3a", 0, 0, 0], ["F", "18h", 0.1236, 0.8764, 0.9468], ["F", "18h", 0.1315, 0.8685, 0.1907]]}}, "values": {"formation_energy_eV_per_atom": -2.417, "energy_above_hull_meV_per_atom": 0, "band_gap_eV": 2.7, "gap_is_direct": false, "least_direct_gap_eV": 2.71, "density_g_per_cm3": 4.39, "volume_Å3_per_atom": 15.52, "magnetic_order": "antiferromagnetic", "kind_of_order_is_decided_in_this_method": true, "net_moment_μB_per_formula_unit": 0.0, "dimensions_of_bonding": 3, "is_polar": false, "nearest_neighbours_Å": {"Mn–F": 1.82, "Cu–F": 1.91, "Cs–F": 3.06}, "neighbours": {"Cs": "15 F at 3.06 to 3.67 Å [3 more F at 4.12 Å]", "Cu": "6 F (4 at 1.91 and 2 at 2.29 Å) [CuF₆ octahedron, uneven bonds, angles 86 to 94°]", "Mn": "6 F at 1.82 Å [MnF₆ octahedron]", "F1": "1 Mn at 1.82 Å, 1 Cu at 2.29 Å (Mn–F–Cu 138°) and 3 Cs (1 at 3.27 and 2 at 3.56 Å)", "F2": "2 Cu at 1.91 Å (135° apart) and 1 Cs at 3.06 Å"}, "shortest_distances_of_other_pairs_Å": {"Cu–Cu": 3.52, "Cu–Mn": 3.84}, "lowest_mixture_of_other_formulas": [{"formula": "CuF2", "space_group": "P2_1/c", "share_of_atoms": 0.5, "formation_energy_eV_per_atom": -1.878, "structure_is_from": "the Materials Project"}, {"formula": "Cs2MnF6", "space_group": "Fm-3m", "share_of_atoms": 0.5, "formation_energy_eV_per_atom": -2.954, "structure_is_from": "the Materials Project"}], "energy_above_that_mixture_meV_per_atom": -1}, "notes_on_the_results": {"notes": ["Through its 6 F, Cu shares corners with 4 Cu (Cu–F–Cu 135°) and 2 Mn. Through its 6 F, Mn shares corners with 6 Cu. That count leaves out Cs.", "The relaxed crystal is itself among the listed phases, one built by analogy with a form of Cs₂Cu₃FeF₁₂.", "In its magnetic order, a distortion shifts atoms by up to 0.01 Å, which is averaged out in the structure that is given.", "Occupations of the d shells' natural orbitals, out of 1 for each spin, with U = 3 eV on Cu and 1.7 eV on Mn: Cu, majority 1.00 × 2, 0.99 × 3 and minority 1.00 × 2, 0.99, 0.98, 0.21; Mn, majority 0.99 × 3, 0.41 × 2 and minority 0.29 × 2, 0.13 × 3.", "The electrons with a U may settle in several states, and this is the lowest that a search found in this cell."]}, "run_times": {"relaxation_and_ground_state": ["The learned potential PET-OMat, first guess at the structure, which DFT may not use (18 atoms): 12 s on 4 vCPUs (AMD EPYC).", "r²SCAN+U single point, 7 runs (spin-polarised): from 16 s (18 atoms, 50 k-points) to 41 s (36 atoms, 16 k-points, light settings) on 4 vCPUs (Intel Xeon), summing to 2.6 min.", "r²SCAN+U single point, 8 runs (spin-polarised): from 14 s (36 atoms, 16 k-points, light settings) to 51 s (36 atoms, 72 k-points) on 16 vCPUs (Intel Xeon), summing to 3.3 min.", "r²SCAN+U search for the lowest filling of the orbitals, 2 runs (spin-polarised, light settings): 24 s (18 atoms, 2×2×2 k-mesh) and 34 s (36 atoms, 4 k-points) on 4 vCPUs (Intel Xeon).", "r²SCAN+U relaxation, 2 runs (spin-polarised): 14 s (18 atoms, 50 k-points, 7 steps) and 45 s (36 atoms, 24 k-points, 5 steps) on 16 vCPUs (Intel Xeon).", "r²SCAN+U single point (18 atoms, 25 k-points, light settings): 26 s on 4 vCPUs (Intel Xeon).", "r²SCAN+U single point with band energies, 2 runs (36 atoms, 72 k-points, spin-polarised): 1.9 min (bands at 61 k-points) and 2.4 min (bands at 38 k-points) on 16 vCPUs (Intel Xeon).", "Together these used 2.5 vCPU-hours."]}}